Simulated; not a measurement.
{"formula": "NaCoTiSe3", "space_group": "P2_1/m", "property": "Bader charges", "method": {"name": "r²SCAN, with Bader's analysis of the density", "program": "our DFT code", "known_error": "In our tests on over 100 crystals, our DFT code's and VASP's mean charges of an element differed by 0.01 e in the median, and by about 0.3 e at most, in perchlorates, where our DFT code's match a calculation with all the electrons."}, "notes": ["Sites are numbered by element in the order of the structure's list, and are given only where an element's atoms differ by 0.05 e or more.", "A Bader charge is not an oxidation state: in a salt it's usually smaller, and in an alloy it also counts how the atoms share the space.", "Our own script averages the atoms' charges, and gives any maximum of the density on a bond between two like atoms of a non-metal or metalloid to those atoms.", "The remaining notes are on the crystal's structure and ground state.", "r²SCAN's large moments can open a gap in a chalcogenide or pnictide of Fe, Co or Ni that is really a metal, as FeSe is, though a real gap may also be over twice as wide.", "r²SCAN can choose the wrong magnetic order, or give one to a crystal that really has none.", "r²SCAN puts the magnetic metals Cr, Fe and Co too low in energy beside many of their compounds, so this crystal's energy above the hull may be too high."], "caution": "The crystal's structure or ground state is in some doubt; see the notes after the results.", "values": {"mean_charges_e": {"Na": 0.87, "Co": 0.44, "Ti": 1.69, "Se": -1.0}, "charges_of_unlike_sites_e": {"Se1": -0.99, "Se2": -1.08, "Se3": -0.92}, "mean_basin_volumes_Å3": {"Na": 10.0, "Co": 12.9, "Ti": 9.8, "Se": 31.0}}, "structure": {"cell": {"a": 7.774, "b": 3.663, "c": 9.35, "beta": 109.39}, "sites": [["Na", "2e", 0.2439, 0.25, 0.2667], ["Co", "2e", 0.0791, 0.25, 0.6023], ["Ti", "2e", 0.694, 0.25, 0.1716], ["Se", "2e", 0.0882, 0.25, 0.8569], ["Se", "2e", 0.5567, 0.25, 0.8676], ["Se", "2e", 0.7476, 0.25, 0.4535]], "relaxed_in": "r²SCAN", "starting_structure": "a calculated one from the Alexandria database"}, "ground_state": {"method": "r²SCAN", "program": "our DFT code", "energy_above_hull_meV_per_atom": 1, "magnetic_order": "antiferromagnetic"}, "notes_on_the_results": {"notes": ["The remaining notes are on the crystal's structure and ground state.", "In its magnetic order, a distortion shifts atoms by up to 0.01 Å, which is averaged out in the structure that is given."]}, "run_times": {"this_property": ["Our DFT code, r²SCAN single point with Bader charges (24 atoms, 96 k-points, spin-polarised): 3.0 min on 16 vCPUs (Intel Xeon)."]}}